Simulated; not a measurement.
{"formula": "BaFeRuP2", "space_group": "I-4m2", "property": "altermagnetism and spin splitting", "method": {"name": "r²SCAN", "program": "dft", "known_error": "Its classing of a given order agreed with a second analysis for all 137 antiferromagnets in our tests, so it is as sure as the calculated order and structure."}, "notes": ["In the calculated order, spins are opposed in all of the Fe–Fe pairs at 3.92 Å and in none at 5.55 Å. The real crystal's pattern can be another.", "The remaining notes are on the crystal's structure and ground state.", "r²SCAN puts the magnetic metals Cr, Fe and Co too low in energy beside many of their compounds, so one that has been made can seem unstable, most of all where that element is among its competing phases.", "r²SCAN can give a metal moments that are too large, or that the real one lacks, and can choose the wrong order."], "values": {"is_altermagnet": false, "largest_spin_moment_within_a_sphere_μB": 2.21}, "structure": {"cell": {"a": 3.921, "c": 12.603}, "sites": [["Ba", "2a", 0, 0, 0], ["Fe", "2c", 0, 0.5, 0.25], ["Ru", "2d", 0, 0.5, 0.75], ["P", "4e", 0, 0, 0.3453]], "relaxed_in": "r²SCAN", "starting_structure": "a calculated one from the Alexandria database"}, "ground_state": {"method": "r²SCAN", "program": "dft", "energy_above_hull_meV_per_atom": 48, "magnetic_order": "antiferromagnetic"}, "notes_on_the_results": {"notes": ["It isn't an altermagnet, since a translation takes one spin's atoms to the other's, which makes the two spins' bands the same at every k-point. None of the orders that were searched is one."]}}